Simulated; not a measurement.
{"formula": "BaBi6O4(PO4)4", "space_group": "P-1", "property": "surface energy and band edges", "of": {"face": "(1 -1 0)", "termination": "Bi, with O at 0.21 Å beneath it as cut"}, "method": {"name": "r²SCAN on a slab, with HSE06 for the band edges that are marked so", "program": "dft", "known_error": "In our tests on ten faces, ionisation energies were on average 0.4 eV off in HSE06 and 0.8 in r²SCAN, and up to 1.1 and 1.7 too low (MgO), and seven faces' affinities 0.3 and 0.4 eV off on average, and up to 0.9 and 1.2; the surface energy is untested."}, "notes": ["The band edges are the crystal's own, and leave out the face's states in the gap.", "The cut isn't flat, but goes round some atoms.", "The cut breaks 13.8 Bi–O (2.25 to 2.38 Å) bonds per nm², for the two new faces together.", "The slab is bare and stoichiometric. A learned potential (PET-OMat) chose its cut and starting positions, from which r²SCAN relaxed it, with its middle held. A reconstruction may have been missed.", "The remaining notes are on the crystal's structure and ground state.", "With spin–orbit coupling a gap in r²SCAN is usually too narrow, so it needn't be nearer the real one than the gap without."], "values": {"surface_energy_J_per_m2": 0.67, "ionisation_energy_eV": 6.54, "electron_affinity_eV": 2.45, "ionisation_energy_hse06_eV": 7.11, "electron_affinity_hse06_eV": 2.23, "gap_at_face_eV": 3.69, "filled_surface_states_above_valence_top_eV": 0.4, "tensile_surface_stress_averaged_over_directions_N_per_m": 0.2, "outer_atoms_move_out_from_slab_middle_A": {"Bi": -0.32}}, "structure": {"cell": {"a": 7.075, "b": 7.676, "c": 9.205, "alpha": 107.59, "beta": 92.55, "gamma": 111.82}, "sites": [["Ba", "1a", 0, 0, 0], ["Bi", "2i", 0.2011, 0.6923, 0.6705], ["Bi", "2i", 0.3268, 0.1181, 0.5082], ["Bi", "2i", 0.4378, 0.7902, 0.0833], ["P", "2i", 0.0441, 0.2714, 0.7541], ["P", "2i", 0.3533, 0.408, 0.2632], ["O", "2i", 0.041, 0.7796, 0.4182], ["O", "2i", 0.1332, 0.8209, 0.1644], ["O", "2i", 0.1386, 0.2836, 0.2879], ["O", "2i", 0.1507, 0.5006, 0.8328], ["O", "2i", 0.1985, 0.1718, 0.7582], ["O", "2i", 0.3304, 0.902, 0.8994], ["O", "2i", 0.3634, 0.3384, 0.0897], ["O", "2i", 0.3925, 0.6314, 0.3204], ["O", "2i", 0.4411, 0.9676, 0.6326], ["O", "2i", 0.4828, 0.6243, 0.6434]], "relaxed_in": "r²SCAN", "starting_structure": "a measured one from the Crystallography Open Database", "slab": {"atoms": 93, "thickness_A": 18.1, "surface_cell": {"a": 8.28, "b": 9.2, "gamma": 108.5}}}, "ground_state": {"method": "r²SCAN", "program": "dft", "energy_above_hull_meV_per_atom": 0, "magnetic_order": "none"}, "notes_on_the_results": {"notes": ["The values leave out spin–orbit coupling, which takes the crystal's gap from 4.09 to 3.56 eV, and can move both band edges.", "The remaining notes are on the crystal's structure and ground state.", "Without spin–orbit coupling, a wide gap in r²SCAN of an oxide of Bi is typically within about 10% of the measured edge of absorption."]}, "run_times": {"this_property": ["The learned potential PET-OMat, first guess at the structure, which DFT may not use (31 atoms): 12 s on 4 vCPUs (AMD EPYC).", "The learned potential PET-OMat, screening and relaxations of candidate slabs, 4 runs: from 5.2 min (at most 128 atoms, 1 face) to 34 min (at most 128 atoms, 16 faces) on 16 vCPUs (AMD EPYC), summing to 62 min.", "r²SCAN relaxation in a fixed cell, 6 runs (cell with vacuum): from 45 s (62 atoms, 4 k-points, 8 steps) to 81 s (93 atoms, 6 k-points, 10 steps) on 16 vCPUs, summing to 6.2 min.", "r²SCAN single point, 12 runs: from 9 s (31 atoms, 36 k-points) to 53 s (93 atoms, 9 k-points, cell with vacuum) on 16 vCPUs (AMD EPYC), summing to 4.8 min.", "r²SCAN single point with band energies, 3 runs (93 atoms, 9 k-points, cell with vacuum): from 78 s (bands at 20 k-points) to 91 s (bands at 17 k-points) on 16 vCPUs (AMD EPYC), summing to 4.2 min.", "r²SCAN single point with band energies, 2 runs (31 atoms, 18 k-points, bands at 1 k-point): 20 s each on 4 vCPUs (AMD EPYC).", "HSE06 single point with band energies (31 atoms, 18 k-points, bands at 3 k-points): 34 s on 16 vCPUs (AMD EPYC).", "HSE06 single point, 3 runs (62 atoms, 4 k-points, cell with vacuum): 65 to 88 s each on 16 vCPUs (AMD EPYC), summing to 4.0 min.", "Together these used 22 vCPU-hours.", "These runs were for 3 cuts of its faces together."]}}